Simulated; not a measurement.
{"formula": "Ba2BiCu4O8", "space_group": "Cmmm", "property": "magnetic moments under pressure", "method": {"name": "r²SCAN, from cells of slightly less and more volume with the shape and atoms relaxed, at 0 K", "program": "dft", "known_error": "In our tests of r²SCAN on three strongly magnetic metals, the net moment's fall with pressure was within 12% of the measured one in two of them, but three times too small in YFe₂, and in 29 crystals whose d ln m/d ln V was 1 or more, another meta-GGA found no magnetic order in half, and typically differed by a factor of two in the rest."}, "notes": ["The values leave out spin–orbit coupling.", "The remaining notes are on the crystal's structure and ground state.", "r²SCAN binds monovalent Cu in oxides too weakly against divalent Cu and the metal, by about 0.1 eV for each Cu atom in our test against measurement. So it makes Cu₂O unstable against CuO and Cu, though the real one is stable.", "Without a U, r²SCAN can turn an insulating oxide or halide with moments into a metal.", "r²SCAN can give a metal moments that are too large, or that the real one lacks, and can choose the wrong order."], "values": {"log_moment_slope_with_log_volume": -0.17, "hydrostatic_bulk_modulus_GPa": 112}, "structure": {"cell": {"a": 3.878, "b": 27.329, "c": 3.907}, "sites": [["Ba", "4i", 0, 0.1364, 0], ["Bi", "2a", 0, 0, 0], ["Cu", "4j", 0, 0.2866, 0.5], ["Cu", "4j", 0, 0.4356, 0.5], ["O", "4i", 0, 0.4428, 0], ["O", "4j", 0, 0.0564, 0.5], ["O", "4j", 0, 0.2183, 0.5], ["O", "4j", 0, 0.353, 0.5]], "relaxed_in": "r²SCAN", "starting_structure": "a calculated one, made by putting other elements into a structure from the Materials Project or the Crystallography Open Database and relaxing it with the learned potential PET-OMat"}, "ground_state": {"method": "r²SCAN", "program": "dft", "energy_above_hull_meV_per_atom": 31, "magnetic_order": "antiferromagnetic"}, "notes_on_the_results": {"notes": ["With 2% less and more volume (steps of 0.02 in ln V), and the shape and atoms relaxed, in the same magnetic order, the pressure changes by +2.37 and −2.10 GPa, which is a bulk modulus of 112 GPa. Each 1% of volume changes a by 0.12%, b by 0.49% and c by 0.39%.", "The integral of the spin density's size, which is 0.10 μB per atom, changes by +0.20% when squeezed and by −0.46% when stretched, so d ln m/d ln V is −0.17."]}, "run_times": {"this_property": ["r²SCAN relaxation in a fixed cell, 9 runs (30 atoms, 243 k-points, spin-polarised): from 2.3 min (4 steps) to 4.6 min (5 steps) on 16 vCPUs (Intel Xeon), summing to 31 min."]}}